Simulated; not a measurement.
{"film": "amorphous In–Ga–Zn oxide (In:Ga:Zn = 1:3:2)", "defect": "one added H", "method": "Plane-wave PAW DFT in VASP 6.6.1, with the potentials In_d, Ga_d_GW, Zn, O and H, at 450 eV, in a periodic amorphous cell of about 72 metal atoms, made self-consistent at the one k-point (¼, ¼, ¼). Each run begins with a rough one in PBEsol, which in a charged cell gives a BRMIX warning, as it starts from neutral atoms. Every run is a single point at a structure that r²SCAN relaxed in our DFT code, in a cell that a learned potential had quenched. A defect's structure is a minimum from a search about one site. It needn't be the lowest there, nor its charge the stable one. The cell has one defect for about 100 O, and a uniform background cancels any charge. Its O are matched to the perfect film's by the least movement, which also names any vacant site, and a distance from the defect is from the nearest of that site and its H. r²SCAN and LAK are meta-GGAs, and HSE06 is a screened hybrid. A quadrupole coupling, as NMR sees it, is C_Q = eQV_zz/h, where V_zz is the largest principal value in size of the electric field gradient at the nucleus, with the atoms at rest and no spin. η is that tensor's asymmetry, from 0 to 1, and near 1 the sign of C_Q means little. Q is 2.85783 for ²H, −25.58 for ¹⁷O, 772 for ¹¹⁵In, 107 for ⁷¹Ga and 122 for ⁶⁷Zn, in mb (Pyykkö, Mol. Phys. 116, 1328, 2018), the last good to 8%. The cores are frozen, so their polarisation is left out. The atoms described are any H, any hydroxyl's O, the nearest metal to any H on metal and, where electrons are trapped, the nearby metal or pair of metals whose spheres gain most s electrons in r²SCAN. Beside an H, those must also match the metals that hold the electrons in our DFT code. If that leaves no O or no metal, the most changed one is added, which is that within 4 Å whose 1s level the defect moves most, up or down. In, Ga and Zn count as bonded to O within 2.65, 2.35 and 2.5 Å, and to H within 2.45, 2.2 and 2.25, and H to O within 1.3.", "film's_making": "The film is modelled by 8 cubic, periodic and stoichiometric cells of 168 atoms, with no surface and no hydrogen of their own. A learned potential cooled each from a melt, at 10 K/ps from 1,900 to 700 K, at no pressure. r²SCAN relaxed the cells to zero pressure, though a cube keeps a shear stress of about 1 GPa, and aged them: it put a vacancy (neutral, and +2) or a proton at each O, or a hydride beside each metal atom, relaxed, undid that and relaxed again, and kept any form that was over 0.04 eV lower with no O–O or metal–metal bond. A wider search can still find lower ones. A sputtered or ALD film isn't made so, and its structure may differ.", "known_errors": "Against PySCF's r²SCAN with all electrons in 11 small molecules, the gradients at In, Ga and Zn were on average 10 to 12% too small with the usual potentials, and 2 to 4% with semicore ones, which free the next s and p shells. With either they were about 4% too small at O, and 3% too large at H. In four cells of amorphous InGaZnO₄, semicore potentials raised In's by 10%, Ga's by 9% and Zn's by 4%. No value here is corrected for that. In five defects' cells with the usual potentials, a cutoff of 600 eV or four k-points moved an element's in r²SCAN by under 1% on average. No larger cell was tried, and no second code has repeated a film.", "lab_check": "Against seven measured couplings of Zn, Ga and O in crystalline oxides and hydroxides, r²SCAN's median miss was 20%, which misses our bar of 15%, LAK's 20% and HSE06's 18%. r²SCAN's were 20 to 26% too small at three Ga, 43% at the one Zn, and up to 17% too large at three O. With semicore potentials, which we tried afterwards, its median miss was 18%. We found none at In or H, or in a film.", "series": "Quadrupole couplings: added H atoms in amorphous In–Ga–Zn oxide (In:Ga:Zn = 1:3:2)", "cell": {"name": "cell 8, site 142", "atoms_with_no_defect": "In12 Ga36 Zn24 O96", "side_Å": 12.84, "film's_density_g/cm³": 5.48}, "charge": "+1", "hydrogen_is": "a hydroxyl", "atoms_within_4_Å_of_the_defect_or_described_below,_by_their_numbers_in_this_cell,_xyz_in_Å": "H 168: 0.00 0.00 0.00; O 144: 0.70 0.67 0.11; O 140: -1.62 -0.62 -0.55; Ga 41: 0.19 2.43 0.19; Zn 62: 2.56 0.20 0.06; Ga 16: -2.18 1.03 -1.17; Ga 32: -1.10 -2.17 -1.54; O 97: 1.73 -1.50 1.75; O 142: -1.65 2.37 0.05; O 134: 0.24 -2.86 -0.50; Zn 58: -2.54 -0.97 1.29; Zn 64: 0.25 -2.72 1.43; Zn 70: 1.35 -0.26 3.07; O 139: -1.30 1.68 -2.65; O 86: 2.94 -1.50 -0.85; O 138: -1.39 -2.15 2.28; O 151: -0.30 -1.58 -3.10; O 74: -0.02 1.10 3.38; Zn 67: -0.23 0.25 -3.57; O 119: -2.97 0.70 2.18; O 76: 0.93 3.26 1.63; O 93: 1.19 3.44 -0.95; Ga 45: 1.94 -3.04 -1.14; O 124: 3.52 1.08 -1.37", "nuclei": [{"nucleus": "²H of atom 168", "is": "a hydroxyl's H", "neighbours_(and_how_many_O_each_metal_has)": "nearest O at 0.981 and 1.82 Å; its O has Ga at 1.83 Å (4 O), Zn at 1.92 Å (4 O)", "C_Q_MHz": {"r²SCAN": 0.241, "LAK": 0.24, "HSE06": 0.241}, "η": {"r²SCAN": 0.09, "LAK": 0.09, "HSE06": 0.09}}, {"nucleus": "¹⁷O of atom 144", "is": "a hydroxyl's O", "neighbours_(and_how_many_O_each_metal_has)": "Ga at 1.83 Å (4 O), Zn at 1.92 Å (4 O); H at 0.981 Å", "from_the_defect_Å": 0.98, "in_the_perfect_film": "Ga at 1.80 Å (4 O), Zn at 1.87 Å (4 O), Zn at 1.99 Å (3 O)", "moved_from_there_Å": 0.44, "in_the_perfect_film_in_r²SCAN": {"C_Q_MHz": 3.76, "η": 0.67}, "C_Q_MHz": {"r²SCAN": 6.84, "LAK": 6.56, "HSE06": 7.02}, "η": {"r²SCAN": 0.79, "LAK": 0.89, "HSE06": 0.77}}, {"nucleus": "⁷¹Ga of atom 41", "is": "the most changed metal within 4 Å", "neighbours": "O at 1.82, 1.82, 1.83 and 1.84 Å; nearest metal Ga at 2.81 Å", "from_the_defect_Å": 2.44, "in_the_perfect_film": "O at 1.80, 1.84, 1.84 and 1.87 Å; nearest metal Ga at 2.80 Å", "moved_from_there_Å": 0.16, "in_the_perfect_film_in_r²SCAN": {"C_Q_MHz": -14.9, "η": 0.4}, "C_Q_MHz": {"r²SCAN": -12.0, "LAK": -11.9, "HSE06": -12.5}, "η": {"r²SCAN": 0.35, "LAK": 0.35, "HSE06": 0.34}}], "other_atoms_within_4_Å": {"columns": "the atom (and its neighbours), its distance from the defect in Å, C_Q in MHz in the perfect film in r²SCAN, the same here in r²SCAN, LAK and HSE06, and η here in r²SCAN", "rows": ["O 140 (Ga2Zn) 1.82 5.63 4.26 4.02 4.38 0.78", "Zn 62 (4 O) 2.57 -25.0 16.8 17.1 17.0 0.71", "Ga 16 (4 O) 2.67 14.9 16.1 16.2 16.6 0.08", "Ga 32 (4 O) 2.88 11.3 16.3 16.2 16.8 0.72", "O 97 (InZn2) 2.88 5.22 4.11 3.89 4.25 0.58", "O 142 (Ga3) 2.89 6.03 5.97 5.60 6.19 0.10", "O 134 (Ga2Zn) 2.92 5.47 5.35 4.96 5.55 0.54", "Zn 58 (4 O) 3.01 14.3 16.8 17.0 17.1 0.60", "Zn 64 (4 O) 3.08 8.1 -8.1 -8.1 -8.5 0.98", "Zn 70 (4 O, was 3 O) 3.36 47.6 -36.1 -36.4 -37.9 0.37", "O 139 (InGaZn2) 3.40 -2.15 -2.08 -1.97 -2.21 0.68", "O 86 (InGa2Zn) 3.41 2.96 3.03 2.82 3.16 0.88", "O 138 (GaZn2) 3.43 4.48 4.65 4.26 4.84 0.28", "O 151 (Ga2Zn) 3.49 5.76 5.94 5.46 6.16 0.20", "O 74 (Ga2Zn) 3.55 5.77 5.65 5.29 5.83 0.33", "Zn 67 (4 O) 3.59 -24.4 -23.1 -23.4 -24.4 0.29", "O 119 (GaZn2) 3.75 4.50 4.24 3.93 4.38 0.61", "O 76 (Ga3) 3.76 4.09 4.65 4.31 4.85 0.55", "O 93 (InGa2) 3.76 5.49 5.66 5.29 5.89 0.46", "Ga 45 (4 O) 3.78 14.9 15.5 15.5 16.2 0.63", "O 124 (InGaZn, was InGa2Zn) 3.93 2.10 2.94 2.69 3.11 0.28"]}, "run_times": ["r²SCAN ground state, with core levels and field gradients, in VASP, 2 runs (168 to 169 atoms): 512 to 898 s each on 16 vCPUs (AMD EPYC, Intel Xeon).", "LAK ground state, with core levels and field gradients, in VASP (169 atoms): 802 s on 16 vCPUs (AMD EPYC).", "HSE06 ground state, with core levels and field gradients, in VASP (169 atoms): 2,835 s on 16 vCPUs (Intel Xeon)."]}